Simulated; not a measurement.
{"material": "amorphous Zn₇₇Ge₁₃Si₁₀ oxide", "nominal_atomic_percent": {"Ge": 5.83, "O": 55.16, "Si": 4.48, "Zn": 34.53}, "how_its_cells_were_made": "The learned potential PET-MAD-S 1.6 cooled 6 melts of about 100 atoms (starting temperature 2400 to 2700 K) at 53 to 60 K/ps, with its pressure corrected to DFT's, to 45% of their starting temperature, and then to 300 K in a few ps. VASP, in r²SCAN+rVV10 without spin, then relaxed each glass's atoms and volume at 0 K. Springs kept the hot anions from pairing. So fast a quench leaves more disorder than a real glass has, and the composition may really crystallise or unmix.", "cell": "Number 6 of 6. One cell's values scatter about the glass's.", "atoms_in_the_cell": {"Ge": 6, "O": 57, "Si": 5, "Zn": 35}, "structure": {"method": "A learned potential's quench, last relaxed in r²SCAN+rVV10 by our DFT code.", "cubic_cell_side_angstrom": 10.717, "positions_angstrom": {"Ge": [[6.58, 3.85, 1.46], [9.21, 0.48, 2.94], [1.2, 4.97, 7.78], [8.1, 10.43, 9.97], [7.23, 5.27, 3.74], [8.86, 7.38, 0.19]], "O": [[9.39, 2.58, 9.46], [1.98, 5.11, 6.23], [8.22, 1.49, 6.06], [7.89, 3.85, 2.62], [0.86, 8.25, 6.04], [7.65, 0.85, 3.62], [10.48, 3.37, 4.78], [10.54, 7.85, 0.26], [0.2, 4.92, 2.04], [2.76, 7.96, 0.15], [9.12, 9.72, 2.05], [1.25, 0.14, 1.82], [3.4, 7.24, 7.95], [8.32, 8.83, 4.74], [8.61, 6.24, 9.61], [1.71, 9.39, 8.81], [7.57, 0.26, 8.4], [2.88, 2.36, 7.38], [10.38, 0.17, 4.31], [1.77, 4.21, 9.23], [5.5, 2.45, 1.61], [8.38, 7.0, 1.82], [7.05, 0.57, 0.36], [6.43, 6.87, 4.06], [3.9, 7.14, 5.11], [10.61, 3.9, 7.43], [5.85, 9.76, 5.97], [8.92, 5.55, 4.19], [4.44, 2.59, 9.41], [4.63, 4.34, 7.37], [5.51, 1.8, 7.12], [5.11, 9.49, 9.23], [7.96, 4.05, 7.51], [9.69, 8.68, 7.89], [5.89, 9.45, 2.16], [2.05, 1.72, 5.02], [5.21, 7.09, 10.71], [1.37, 1.45, 10.24], [0.61, 7.96, 3.26], [3.06, 10.54, 6.58], [3.77, 7.34, 2.33], [7.75, 8.68, 10.23], [3.29, 5.3, 0.73], [6.92, 3.77, 10.49], [2.66, 2.52, 1.51], [0.63, 1.02, 7.18], [6.36, 6.91, 7.34], [9.82, 1.87, 2.08], [5.06, 1.43, 4.08], [3.02, 9.75, 3.86], [6.49, 4.24, 5.01], [5.84, 5.16, 2.38], [9.81, 10.6, 10.13], [9.45, 6.53, 6.56], [0.7, 6.64, 8.21], [3.15, 4.34, 3.64], [3.55, 0.11, 0.69]], "Si": [[3.78, 6.85, 0.77], [2.16, 1.17, 6.55], [4.41, 2.79, 7.78], [10.55, 7.55, 7.1], [2.21, 1.07, 0.86]], "Zn": [[6.57, 2.27, 5.14], [7.66, 10.44, 5.46], [2.0, 4.6, 2.06], [9.36, 4.61, 6.01], [10.09, 6.45, 2.86], [8.14, 7.22, 7.93], [5.91, 8.95, 0.3], [4.37, 10.61, 5.02], [0.05, 10.26, 8.48], [7.45, 8.38, 3.02], [3.28, 9.69, 9.82], [8.52, 4.33, 9.41], [10.11, 1.7, 5.64], [5.85, 7.84, 5.62], [10.11, 1.63, 0.25], [6.16, 0.68, 2.4], [4.46, 5.98, 3.6], [10.19, 8.81, 4.62], [8.14, 2.11, 7.89], [9.82, 3.64, 2.96], [4.06, 2.72, 3.05], [1.29, 7.66, 9.72], [6.43, 4.95, 6.88], [5.72, 10.6, 7.75], [3.92, 9.39, 2.2], [1.57, 0.33, 3.73], [3.69, 5.91, 6.59], [1.68, 3.75, 4.86], [3.2, 3.68, 10.41], [2.35, 7.88, 4.17], [2.58, 8.74, 7.14], [5.09, 7.48, 8.76], [5.94, 1.93, 10.36], [0.26, 9.14, 1.63], [0.56, 2.56, 8.77]]}}, "density": {"method": "The volume that VASP's r²SCAN+rVV10 gave after the learned potential's quench.", "known_error": "It was 4% from the measured density (root mean square) in 45 oxide glasses and dense films.", "g_per_cm3": 5.09}, "thermal_conductivity": {"method": "Calculated by the harmonic theory of Allen and Feldman, in r²SCAN+rVV10 without spin, by our plane-wave PAW DFT code. That relaxed the cell's atoms again at its volume, to 0.003 eV/Å, and found its force constants by perturbation theory, at 500 eV and Γ. They were interpolated to 4×4×4 wavevectors, with the long-ranged forces of the Born charges. A mode's diffusivity sums its couplings to the others by the heat flux, and we gave that sum's delta function a Gaussian's standard deviation of 1 meV, which is four spacings of the lower half of the modes. The modes have Bose–Einstein statistics, and the structure is frozen at every temperature. Anharmonicity, the long free paths of sound waves, any electrons' heat and a film's interfaces are left out.", "known_error": "It usually reads low, and it failed its check on films. For about 55 bulk oxide glasses at room temperature, it gave a median 0.8 of the measured value, and 0.65 to 1.1 for eight in ten. About a quarter of those were measured as diffusivities, which we multiplied by our own heat capacities. For 19 oxide and nitride films the median was 0.8 too, but that range was 0.5 to 1.6, and it predicted the changes between one laboratory's films no better than assuming none. In–Zn and In–Ga–Zn oxides read 0.45 to 0.75, and no oxide of Hf or Zr could be checked. Other temperatures are nearly unchecked, and the cold values can be much lower still, as Si₃N₄'s was at 100 K.", "at_300_k_w_per_m_k": 0.716, "along_x_y_and_z_at_300_k_w_per_m_k": [0.693, 0.742, 0.713], "by_temperature_w_per_m_k": {"100 K": 0.444, "150 K": 0.562, "200 K": 0.635, "250 K": 0.683, "300 K": 0.716, "400 K": 0.755, "500 K": 0.777, "600 K": 0.79}}, "dielectric_response": {"method": "Perturbation theory in r²SCAN+rVV10 by our DFT code, on a shifted 2×2×2 mesh, with the ions' part from the harmonic modes at Γ. One soft mode can dominate that part in a cell.", "known_error": "These weren't themselves checked against measurements. In 356 oxide cells both constants were a median 2% above those of a method in VASP, whose static constant erred by about 25% against measured oxides. That one was 1.6 to 1.8 times too high for five of nine films with much La or Zr, and only 0.4 to 0.6 of the four highest measured constants, those of Nb₂O₅, SrTa₂O₆, LaLuO₃ and a bismuth borate.", "electronic_dielectric_constant": 3.67, "static_dielectric_constant": 11.8, "mean_born_charges_e": {"Ge": 3.25, "O": -1.93, "Si": 3.2, "Zn": 2.13}}, "run_times": ["r²SCAN+rVV10 relaxation, perturbation theory with a field and Allen–Feldman sums in our DFT code (103 atoms): 576 s on 16 vCPUs (AMD EPYC)."]}